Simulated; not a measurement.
{"series": "Core levels after adsorption of BCl3 on TiN(111)", "what_changes": "how the surface is ended", "about": "These values are gathered from the members' own records, and the series may have further members that aren't given here. A pair of members is compared in the methods that have both. The methods disagree on it if two put it in opposite orders, each by more than any stated margin, and it's otherwise too close to tell if one is within that margin. Signs are counted likewise. A percentage is null where the mean size is within the margin. Agreement between methods doesn't show that they're right.", "quantities": [{"quantity": "B 1s binding energy from the Fermi level, in eV", "methods_and_checks": ["Plane-wave PAW DFT in VASP 6.6.1, as the difference of total energies with and without a core hole, corrected on a surface for the hole's periodic images. Each functional takes the same structure, which r²SCAN+rVV10 in our DFT code relaxed, mostly from a learned potential's proposal. Each element's binding energies are tied to one measured line, so the functionals' agreement on their size shows little, and it's their changes between members that test them. The runs have a frozen core, and on our test molecules r²SCAN's 2p shifts of Al, Si, P and S were on average 6 to 7% larger than all-electron PySCF's, by up to 0.6 eV, and some metals' were off by as large a share or more. A small shift whose initial- and final-state parts nearly cancel can be off by a larger one. A member with unlike atoms of an element gives the sort that its note names. Unless the quantity names an element, that atom can be of another element from one member to the next, as the one that binds comes first. Outside metals each face has its own zero, its vacuum level, so a change of binding energy between faces includes that of their potentials, and spectra wouldn't show it as it stands. Members can differ in their site and coverage, and their own records have the known errors."], "members": [{"member": "TiN(111), with a full layer of NH in the places of the next N", "note": "1s of B in BCl3, bonded to 3 Cl, and to N of the surface; its own record has a doubt; its sort is unchecked against measurements", "r²SCAN": 192.49, "RPBE": 192.58, "PBEsol": 192.51}, {"member": "TiN(111), with a full layer of O in the places of the next N, and H on one O in three", "note": "1s of B in BCl3, bonded to 3 Cl, and to O of the surface; its sort is unchecked against measurements", "r²SCAN": 193.07, "RPBE": 193.15, "PBEsol": 193.05}], "agreement": {"margin": 0.1, "all methods": {"on_each_member's_sign": {"agree": 2, "disagree": 0}, "on_each_pair's_order": {"agree": 1, "disagree": 0}}, "RPBE against r²SCAN": {"on_each_member's_sign": {"agree": 2, "disagree": 0}, "on_each_pair's_order": {"agree": 1, "disagree": 0}, "mean_difference": 0.085, "mean_absolute_difference_as_percent_of_the_mean_size": 0.0, "mean_absolute_difference_in_changes_between_members_as_percent_of_their_mean_size": 1.7}, "PBEsol against r²SCAN": {"on_each_member's_sign": {"agree": 2, "disagree": 0}, "on_each_pair's_order": {"agree": 1, "disagree": 0}, "mean_difference": 0.0, "mean_absolute_difference_as_percent_of_the_mean_size": 0.0, "mean_absolute_difference_in_changes_between_members_as_percent_of_their_mean_size": 6.9}}}, {"quantity": "shift from free BCl3's B bonded to 3 Cl, in eV", "methods_and_checks": ["Plane-wave PAW DFT in VASP 6.6.1, as the difference of total energies with and without a core hole, corrected on a surface for the hole's periodic images. Each functional takes the same structure, which r²SCAN+rVV10 in our DFT code relaxed, mostly from a learned potential's proposal. Each element's binding energies are tied to one measured line, so the functionals' agreement on their size shows little, and it's their changes between members that test them. The runs have a frozen core, and on our test molecules r²SCAN's 2p shifts of Al, Si, P and S were on average 6 to 7% larger than all-electron PySCF's, by up to 0.6 eV, and some metals' were off by as large a share or more. A small shift whose initial- and final-state parts nearly cancel can be off by a larger one. A member with unlike atoms of an element gives the sort that its note names. Unless the quantity names an element, that atom can be of another element from one member to the next, as the one that binds comes first. Outside metals each face has its own zero, its vacuum level, so a change of binding energy between faces includes that of their potentials, and spectra wouldn't show it as it stands. Members can differ in their site and coverage, and their own records have the known errors."], "members": [{"member": "TiN(111), with a full layer of NH in the places of the next N", "note": "1s of B in BCl3, bonded to 3 Cl, and to N of the surface; counted from free BCl3's B bonded to 3 Cl; its own record has a doubt; its sort is unchecked against measurements", "r²SCAN": -5.06, "RPBE": -5.01, "PBEsol": -4.93}, {"member": "TiN(111), with a full layer of O in the places of the next N, and H on one O in three", "note": "1s of B in BCl3, bonded to 3 Cl, and to O of the surface; counted from free BCl3's B bonded to 3 Cl; its sort is unchecked against measurements", "r²SCAN": -3.43, "RPBE": -3.48, "PBEsol": -3.37}], "agreement": {"margin": 0.1, "all methods": {"on_each_member's_sign": {"agree": 2, "disagree": 0}, "on_each_pair's_order": {"agree": 1, "disagree": 0}}, "RPBE against r²SCAN": {"on_each_member's_sign": {"agree": 2, "disagree": 0}, "on_each_pair's_order": {"agree": 1, "disagree": 0}, "mean_difference": 0.0, "mean_absolute_difference_as_percent_of_the_mean_size": 1.2, "mean_absolute_difference_in_changes_between_members_as_percent_of_their_mean_size": 6.1}, "PBEsol against r²SCAN": {"on_each_member's_sign": {"agree": 2, "disagree": 0}, "on_each_pair's_order": {"agree": 1, "disagree": 0}, "mean_difference": 0.095, "mean_absolute_difference_as_percent_of_the_mean_size": 2.2, "mean_absolute_difference_in_changes_between_members_as_percent_of_their_mean_size": 4.3}}}, {"quantity": "Cl 2p3/2 binding energy from the Fermi level, in eV", "methods_and_checks": ["Plane-wave PAW DFT in VASP 6.6.1, as the difference of total energies with and without a core hole, corrected on a surface for the hole's periodic images. Each functional takes the same structure, which r²SCAN+rVV10 in our DFT code relaxed, mostly from a learned potential's proposal. Each element's binding energies are tied to one measured line, so the functionals' agreement on their size shows little, and it's their changes between members that test them. The runs have a frozen core, and on our test molecules r²SCAN's 2p shifts of Al, Si, P and S were on average 6 to 7% larger than all-electron PySCF's, by up to 0.6 eV, and some metals' were off by as large a share or more. A small shift whose initial- and final-state parts nearly cancel can be off by a larger one. A member with unlike atoms of an element gives the sort that its note names. Unless the quantity names an element, that atom can be of another element from one member to the next, as the one that binds comes first. Outside metals each face has its own zero, its vacuum level, so a change of binding energy between faces includes that of their potentials, and spectra wouldn't show it as it stands. Members can differ in their site and coverage, and their own records have the known errors."], "members": [{"member": "TiN(111), with a full layer of NH in the places of the next N", "note": "2p3/2 of Cl in BCl3, bonded to B; its own record has a doubt; its sort is unchecked against measurements", "r²SCAN": 199.11, "RPBE": 199.07, "PBEsol": 199.11}, {"member": "TiN(111), with a full layer of O in the places of the next N, and H on one O in three", "note": "2p3/2 of Cl in BCl3, bonded to B; its sort is unchecked against measurements", "r²SCAN": 199.32, "RPBE": 199.32, "PBEsol": 199.33}], "agreement": {"margin": 0.1, "all methods": {"on_each_member's_sign": {"agree": 2, "disagree": 0}, "on_each_pair's_order": {"agree": 1, "disagree": 0}}, "RPBE against r²SCAN": {"on_each_member's_sign": {"agree": 2, "disagree": 0}, "on_each_pair's_order": {"agree": 1, "disagree": 0}, "mean_difference": -0.02, "mean_absolute_difference_as_percent_of_the_mean_size": 0.0, "mean_absolute_difference_in_changes_between_members_as_percent_of_their_mean_size": 19.0}, "PBEsol against r²SCAN": {"on_each_member's_sign": {"agree": 2, "disagree": 0}, "on_each_pair's_order": {"agree": 1, "disagree": 0}, "mean_difference": 0.005, "mean_absolute_difference_as_percent_of_the_mean_size": 0.0, "mean_absolute_difference_in_changes_between_members_as_percent_of_their_mean_size": 4.8}}}, {"quantity": "shift from free BCl3's Cl bonded to B, in eV", "methods_and_checks": ["Plane-wave PAW DFT in VASP 6.6.1, as the difference of total energies with and without a core hole, corrected on a surface for the hole's periodic images. Each functional takes the same structure, which r²SCAN+rVV10 in our DFT code relaxed, mostly from a learned potential's proposal. Each element's binding energies are tied to one measured line, so the functionals' agreement on their size shows little, and it's their changes between members that test them. The runs have a frozen core, and on our test molecules r²SCAN's 2p shifts of Al, Si, P and S were on average 6 to 7% larger than all-electron PySCF's, by up to 0.6 eV, and some metals' were off by as large a share or more. A small shift whose initial- and final-state parts nearly cancel can be off by a larger one. A member with unlike atoms of an element gives the sort that its note names. Unless the quantity names an element, that atom can be of another element from one member to the next, as the one that binds comes first. Outside metals each face has its own zero, its vacuum level, so a change of binding energy between faces includes that of their potentials, and spectra wouldn't show it as it stands. Members can differ in their site and coverage, and their own records have the known errors."], "members": [{"member": "TiN(111), with a full layer of NH in the places of the next N", "note": "2p3/2 of Cl in BCl3, bonded to B; counted from free BCl3's Cl bonded to B; its own record has a doubt; its sort is unchecked against measurements", "r²SCAN": -5.33, "RPBE": -5.33, "PBEsol": -5.21}, {"member": "TiN(111), with a full layer of O in the places of the next N, and H on one O in three", "note": "2p3/2 of Cl in BCl3, bonded to B; counted from free BCl3's Cl bonded to B; its sort is unchecked against measurements", "r²SCAN": -4.07, "RPBE": -4.11, "PBEsol": -3.98}], "agreement": {"margin": 0.1, "all methods": {"on_each_member's_sign": {"agree": 2, "disagree": 0}, "on_each_pair's_order": {"agree": 1, "disagree": 0}}, "RPBE against r²SCAN": {"on_each_member's_sign": {"agree": 2, "disagree": 0}, "on_each_pair's_order": {"agree": 1, "disagree": 0}, "mean_difference": -0.02, "mean_absolute_difference_as_percent_of_the_mean_size": 0.4, "mean_absolute_difference_in_changes_between_members_as_percent_of_their_mean_size": 3.2}, "PBEsol against r²SCAN": {"on_each_member's_sign": {"agree": 2, "disagree": 0}, "on_each_pair's_order": {"agree": 1, "disagree": 0}, "mean_difference": 0.105, "mean_absolute_difference_as_percent_of_the_mean_size": 2.2, "mean_absolute_difference_in_changes_between_members_as_percent_of_their_mean_size": 2.4}}}]}